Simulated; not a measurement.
{"formula": "Mn2RhIr", "space_group": "I4/mmm", "property": "electric field gradients and quadrupole couplings", "method": {"name": "r²SCAN", "program": "dft", "known_error": "These runs use the DFT code's usual PAW data, as the ground state did."}, "notes": ["The gradients are for atoms at rest. Vzz is the tensor's principal value of largest size. A coupling is the size of eQVzz/h, for the isotope's tabulated quadrupole moment Q (Stone, IAEA, INDC(NDS)-0833, 2021).", "Spin–orbit coupling is left out, which can move the gradients at and beside Ir. In our tests it moved some heavy elements' by next to nothing, and Bi's in Bi₂Se₃ by over half.", "The gradients are those of the magnetic state, whose order, uneven filling of the orbitals or slight distortion can give a site a gradient or an asymmetry that the structure's symmetry forbids. Where it makes a site's atoms differ, the largest is given. An NQR line leaves out the hyperfine field of that order, which would split it.", "The remaining notes are on the crystal's structure and ground state.", "r²SCAN can give a metal moments that are too large, or that the real one lacks, and can choose the wrong order.", "r²SCAN's large moments on Mn made several metals' volumes over 5% too large in our tests."], "caution": "Some of these results are doubtful; see the notes after them.", "structure": {"cell": {"a": 3.889, "c": 7.168}, "sites": [["Mn", "4d", 0, 0.5, 0.25], ["Rh", "2a", 0, 0, 0], ["Ir", "2b", 0, 0, 0.5]], "relaxed_in": "r²SCAN", "starting_structure": "a calculated one from the Materials Project"}, "values": {"sites": {"Mn": {"Vzz_1e21_V_per_m2": -1.1, "asymmetry": 0.0, "isotope": "55Mn", "quadrupole_coupling_size_MHz": 8.75, "highest_NQR_line_MHz": 2.62}, "Rh": {"Vzz_1e21_V_per_m2": 4.55, "asymmetry": 0.0}, "Ir": {"Vzz_1e21_V_per_m2": 8.75, "asymmetry": 0.0, "Vzz_axis": "along c", "isotope": "191Ir", "quadrupole_coupling_size_MHz": 173, "highest_NQR_line_MHz": 86.3}}}, "ground_state": {"method": "r²SCAN", "program": "dft", "energy_above_hull_meV_per_atom": 4, "magnetic_order": "antiferromagnetic"}, "notes_on_the_results": {"notes": ["By Löwdin's projections in the DFT code, Ir's d orbitals hold 8.08 electrons, and dxy + dx²−y² − (dxz + dyz)/2 − dz² is −0.07, with z along the axis of Vzz. These counts move charge from anions to cations, so they compare only between sites with like neighbours, and to about 0.03 electron. A positive imbalance makes Vzz more positive, but uneven p orbitals, which aren't counted, often outweigh it.", "The gradient at Ir is less sure than the known error says.", "At Mn and Rh, a coarser mesh of k-points may change the gradient by up to a quarter, or by 0.04 × 10²¹ V/m² where it is small.", "The remaining notes are on the crystal's structure and ground state.", "The crystal's relaxation began in space group Fm-3m with 4 atoms in the primitive cell, and didn't keep that symmetry.", "Against the structure on which the magnetic orders were first compared, the lowest one's relaxation strains the crystal by up to 17.0%."]}, "run_times": {"this_property": ["r²SCAN single point with electric field gradients (8 atoms, 3,600 k-points, spin-polarised): 36 s on 16 vCPUs (Intel Xeon).", "r²SCAN single point with electric field gradients on a coarser k-mesh as a check (8 atoms, 1,728 k-points, spin-polarised): 82 s on 4 vCPUs (Intel Xeon).", "r²SCAN single point (8 atoms, 810 k-points, spin-polarised): 60 s on 4 vCPUs (AMD EPYC).", "Together these used 19 vCPU-minutes."]}}